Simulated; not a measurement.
{"formula": "CsLiPb2Cl6", "space_group": "P1", "property": "relaxed structure and formation energy", "method": {"name": "r²SCAN+rVV10", "program": "dft"}, "notes": ["A learned potential took the relaxation's first steps, and DFT finished it. No distortion of lower symmetry was looked for, except any that an order of spins or orbitals brings, so the crystal may be unstable against one.", "The values with spin–orbit coupling rest on a further run, with no atom moved. All the others leave it out. In our tests on four compounds of Pb, formation energies lay 0.12 eV per atom below measured enthalpies on average without the coupling, and 0.03 below with it.", "The hull is built from a list of measured and predicted phases of these elements, in the same method. Most of those were relaxed by a learned potential and then loosely by DFT, which in a few left the potential's cell as it was.", "Without spin–orbit coupling, which lowers free atoms of Tl, Pb, Bi and Po, the cohesive energy is too high.", "A label such as Pb1 counts that element's sites, in the structure's order.", "The formation energy is relative to bcc Cs, bcc Li, fcc Pb and Cl₂ molecules.", "Our list of phases has no other structure of this formula, so none was compared.", "Without spin–orbit coupling, the gap in r²SCAN+rVV10 of a halide of Tl or Pb is typically about 10% too narrow.", "With spin–orbit coupling a gap in r²SCAN+rVV10 is usually too narrow, so it needn't be nearer the real one than the gap without."], "caution": "Some of these results are doubtful; see the notes after them.", "values": {"formation_energy_eV_per_atom": -1.705, "energy_above_hull_meV_per_atom": 88, "cohesive_energy_eV_per_atom": 3.35, "band_gap_eV": 3.28, "gap_is_direct": false, "least_direct_gap_eV": 3.46, "density_g_per_cm3": 4.16, "volume_Å3_per_atom": 30.63, "magnetic_order": "none", "formation_energy_with_spin_orbit_eV_per_atom": -1.644, "band_gap_with_spin_orbit_eV": 2.36, "least_direct_gap_with_spin_orbit_eV": 2.41, "dimensions_of_bonding": 3, "is_polar": true, "nearest_neighbours_Å": {"Li–Cl": 2.42, "Pb–Cl": 2.79, "Cs–Cl": 3.35}, "neighbours": {"Cs": "10 Cl at 3.35 to 4.24 Å [2 more Cl at 4.70 to 4.75 Å]", "Li": "4 Cl (2 at 2.42, 1 at 2.46 and 1 at 2.47 Å) [LiCl₄, with angles of 90 to 131°]", "Pb1 and Pb2": "6 Cl at 2.79 to 2.99 Å", "Cl1 and Cl4": "1 Li at 2.46 to 2.47 Å, 2 Pb at 2.80 to 2.94 Å and 2 Cs (1 at 3.35 to 3.57 and 1 at 4.04 to 4.22 Å)", "Cl2": "2 Pb at 2.80 and 2.84 Å (137° apart) and 1 Cs at 3.46 Å", "Cl3": "1 Li at 2.42 Å, 2 Pb at 2.88 and 2.92 Å and 2 Cs at 3.63 and 3.83 Å", "Cl5": "1 Li at 2.42 Å, 2 Pb at 2.87 and 2.99 Å and 1 Cs at 4.24 Å", "Cl6": "2 Pb at 2.79 and 2.84 Å (154° apart) and 2 Cs at 3.50 and 3.73 Å"}, "shortest_distances_of_other_pairs_Å": {"Li–Pb": 3.87}, "lowest_mixture_of_other_formulas": [{"formula": "CsPb2Cl5", "space_group": "I4/mcm", "share_of_atoms": 0.8, "formation_energy_eV_per_atom": -1.71, "structure_is_from": "the Materials Project"}, {"formula": "LiCl", "space_group": "Fm-3m", "share_of_atoms": 0.2, "formation_energy_eV_per_atom": -2.126, "structure_is_from": "the Materials Project"}], "energy_above_that_mixture_meV_per_atom": 88}, "structure": {"cell": {"a": 7.3, "b": 7.206, "c": 7.613, "alpha": 66.35, "beta": 64.82, "gamma": 60.65}, "sites": [["Cs", "1a", 0, 0, 0], ["Li", "1a", 0.4723, 0.6359, 0.3465], ["Pb", "1a", 0.1898, 0.2618, 0.3012], ["Pb", "1a", 0.7173, 0.743, 0.7538], ["Cl", "1a", 0.0837, 0.8686, 0.4722], ["Cl", "1a", 0.4082, 0.1292, 0.5894], ["Cl", "1a", 0.471, 0.5033, 0.1008], ["Cl", "1a", 0.5318, 0.9566, 0.0836], ["Cl", "1a", 0.7317, 0.4908, 0.534], ["Cl", "1a", 1.0426, 0.4798, 0.9607]], "relaxed_in": "r²SCAN+rVV10", "before_relaxation": {"source": "a calculated one from the Alexandria database", "space_group": "P1", "cell": {"a": 7.595, "b": 7.606, "c": 7.972, "alpha": 64.66, "beta": 63.86, "gamma": 61.08}, "sites": [["Cs", "1a", 0, 0, 0], ["Li", "1a", 0.6508, 0.616, 0.1999], ["Pb", "1a", 0.2164, 0.2704, 0.2585], ["Pb", "1a", 0.7157, 0.7821, 0.7042], ["Cl", "1a", 0.016, 0.9623, 0.4536], ["Cl", "1a", 0.3843, 0.1171, 0.5723], ["Cl", "1a", 0.4626, 0.5361, 0.0722], ["Cl", "1a", 0.5408, 0.9833, 0.0269], ["Cl", "1a", 0.8047, 0.5623, 0.4387], ["Cl", "1a", 0.9935, 0.4927, 0.9645]]}}, "notes_on_the_results": {"notes": ["The crystal's relaxation moved far from the starting structure.", "Through its 4 Cl, Li shares edges with 2 Pb, and corners with 4 Pb. Through its 6 Cl, each Pb shares an edge with 1 Li, and corners with 2 Li and 6 Pb (Pb–Cl–Pb 112 to 155°). That count leaves out Cs.", "No moments survive from a start with parallel spins.", "The band gap is indirect, from Γ to a point near k = (0.04, 0.39, 0.5). The least direct gap lies at a point near k = (0.02, 0.02, −0.06). Here k is in the reciprocal axes of the conventional cell."], "on_the_method": {"known_error": "On compounds with a large volume per atom in our tests, it missed measured formation enthalpies by 0.06 eV per atom and volumes by 1.7% on average. Its competing phases and elements may have used any of our builds. Put on one zero, their energies agreed within 0.13 meV per atom in nine of ten, but about one magnetic run in fifty ended in another state."}}, "run_times": {"relaxation_and_ground_state": ["The learned potential PET-MAD, first guess at the structure, which DFT may not use (10 atoms): 10 s on 4 vCPUs (Intel Xeon).", "r²SCAN+rVV10 single point, 2 runs (10 atoms, 3×3×3 k-mesh): 11 s and 31 s (spin-polarised) on 4 vCPUs (Intel Xeon).", "r²SCAN+rVV10 single point (10 atoms, 5×5×5 k-mesh): 16 s on 16 vCPUs (Intel Xeon).", "r²SCAN+rVV10 relaxation (10 atoms, 3×3×3 k-mesh, 14 steps): 23 s on 16 vCPUs (Intel Xeon).", "r²SCAN+rVV10 single point with band energies, 4 runs (10 atoms, 48 k-points): from 6 s (bands at 15 k-points) to 23 s (bands at 125 k-points) on 16 vCPUs, summing to 50 s.", "r²SCAN+rVV10+SOC single point with band energies, 2 runs (10 atoms, 3×3×3 k-mesh): 8 s (bands at 16 k-points) and 15 s (with a search for the band edges over many further k-points) on 16 vCPUs.", "Together these used 33 vCPU-minutes."]}}